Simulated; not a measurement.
{"formula": "TiNb2Ir9", "space_group": "P4/mmm", "property": "orbital make-up of the electronic states", "method": {"name": "r²SCAN, with Löwdin's projections of the states", "program": "our DFT code", "known_error": "In our tests on 61 crystals, our DFT code and VASP agreed within 0.05 eV on a centre and 1 point on a share nine times in ten, but another choice of orbitals often changes a share by 10 to 60% of itself, and typically moves a centre by 0.1 eV, or by 0.3 for an early metal's d and 0.7 for a metal's p."}, "notes": ["Our DFT code projects the states on free atoms' orbitals, made orthogonal by Löwdin's method, and our own script averages over energy, so counts and shares are approximate.", "A shell's centre is the mean energy of the middle 80% of its filled states, over all its element's atoms, and its marks are the means around their 10% and 90% points. Its count includes its share of the bonds, so a formally empty shell has one too.", "Energies are from the Fermi level, and states are counted down to −12 eV, or −17 for Ti 3d and Nb 4d. A shell may have gaps between its marks, so its centre is a mean and needn't be a level. Weight in a distant band can pull a mark far out, and the centre too.", "Densities of states are of both spins, and are converged to about 5%, except beside narrow peaks and in dips. Those at the Fermi level are averaged over about 0.1 eV, so beside a steep edge they take in its tail.", "The rest of the states lies in shells that aren't named, such as most elements' outer s, or in no orbital, as between the atoms. Most metals' empty p shells aren't projected on, so their neighbours' counts and shares take in part of that weight.", "These states are calculated without spin–orbit coupling, which would split Ir 5d."], "structure": {"cell": {"a": 3.883, "c": 11.651}, "sites": [["Ti", "1a", 0, 0, 0], ["Nb", "2g", 0, 0, 0.3304], ["Ir", "1c", 0.5, 0.5, 0], ["Ir", "2e", 0, 0.5, 0.5], ["Ir", "2h", 0.5, 0.5, 0.3328], ["Ir", "4i", 0, 0.5, 0.1654]], "relaxed_in": "r²SCAN", "starting_structure": "a calculated one from the Alexandria database"}, "values": {"filled_shells": {"Ti 3d": {"electrons_per_atom": 2.8, "centre_eV": -2.73, "lower_mark_eV": -5.9, "upper_mark_eV": -0.7}, "Nb 4d": {"electrons_per_atom": 4.1, "centre_eV": -3.7, "lower_mark_eV": -6.5, "upper_mark_eV": -1.0}, "Ir 5d": {"electrons_per_atom": 7.9, "centre_eV": -3.48, "lower_mark_eV": -6.1, "upper_mark_eV": -1.0}}, "states_at_the_fermi_level_per_eV_per_atom": 0.42, "mean_states_per_eV_per_atom_in_ranges_from_the_fermi_level": {"−1.5 to 0 eV": 0.91, "−0.3 to 0 eV": 0.5, "0 to 0.3 eV": 0.34, "0 to 1.5 eV": 0.52}, "shares_at_the_fermi_level_percent": {"Ir 5d": 75, "Nb 4d": 8, "Ti 3d": 4, "the rest": 13}, "states_at_the_fermi_level_per_eV_per_atom_of_its_element": {"Ti 3d": 0.2, "Nb 4d": 0.19, "Ir 5d": 0.41}}, "ground_state": {"method": "r²SCAN", "program": "our DFT code", "energy_above_hull_meV_per_atom": 0, "magnetic_order": "none"}, "notes_on_the_results": {"notes": ["Within 1.5 eV of the Fermi level the density of states, per eV and atom and averaged over about 0.1 eV, is highest (1.35) at the upper end of that range. Within 1.5 eV of the Fermi level it is lowest (0.30) at +0.40 eV."]}, "run_times": {"this_property": ["Our DFT code, r²SCAN single point with density of states (12 atoms, 243 k-points, 1,734-point k-mesh for the density of states): 20 s on 16 vCPUs (AMD EPYC)."]}}